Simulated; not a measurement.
{"material": "ZrNi2Si2", "space_group": "I4/mmm (139)", "method": "Plane-wave PAW DFT in our DFT code, on a perfect, fully ordered crystal, which may really be disordered, or stable only at another pressure or temperature. The main method, r²SCAN, relaxed it at 0 K within its space group, and searched its primitive cell for a lower electronic or magnetic state. Its Fermi surface is in r²SCAN, PBEsol, LAK (the meta-GGA of Lebeda, Aschebrock and Kümmel), HSE06 and r²SCAN with spin–orbit coupling, all from that structure and any moments, with no further search. Spin–orbit coupling is left out unless it's named. The interpolated bands were cut into sheets at a row of energies, for a thermal mean at 295 K, and Chambers's formula was summed over the electrons' semiclassical orbits on them, without magnetic breakdown. Except in any section on phonons, the scattering isn't calculated. Every state is assumed to have either the same mean free path λ or the same relaxation time, whose size then cancels from the weak-field Hall coefficient.", "definitions": "The Hall tensor R is that of E = (R B) × J, and is negative for electrons. Its mean is a third of its trace. The Hall density is 1/|eR|, from that mean, and counts the carriers only for a single round pocket. ρλ is the resistivity times an equal path, and its mean is that of the mean conductivity. The Hall mobility is the size of the mean R over the mean resistivity, so in an anisotropic metal it mixes directions. It's left out where the anisotropy is extreme, or puts it above the mobility for every choice of axes. The ballistic conductance is per area of the named plane. x lies along a, y in the plane of a and b, and z at right angles to both.", "tests": "Our tests, as shares of a Hall tensor's largest component (or of 0.5e-10 m³/C, if that is more), for assumed scattering: in the main method, finer meshes and sheets moved about 4,000 metals' tensors at 0 K by a median 0.3%, about one in 100 by over 10%, and the worst by 56%. Our own sum over the triangles stands in for the orbits where the usual sheets failed, where ρλ differs over tenfold between directions, or where the tensors at 0 and 295 K lie very far apart. In PBEsol, VASP with BoltzTraP2 repeated 131 cells of up to 8 atoms within a median 2.5% for equal paths and 5% for equal times, though a tenth were over about 20% off, and the worst 73%. The finer settings moved the mean transverse magnetoresistance at 100 T nm by a median 0.3% of itself and up to 20%, where it's over 0.001%. HSE06's k-mesh is twice as coarse as the others', and neither it nor the phonons' meshes were tested.", "lab_check": "Our Hall coefficients missed their lab check, which was fixed beforehand for equal paths. In 15 nonmagnetic compounds at room temperature, two of them silicides and none an aluminide, the main method's differed from the measured ones by a median 59%, with one sign wrong, and 5 of 14 elements' signs were wrong too. For equal times the compounds' differed by 57%, with no sign wrong. With the phonons' own scattering they differed by 39%, with no sign wrong, in the 14 that gave a value. Most of the measurements are of films or were read off figures, and three doubtful ones were left out. Other studies of three of our worst misses, which we looked for only afterwards, differ from those used by up to tenfold and lie nearer to ours, so these figures may overstate our errors up to twofold.", "series": ["Crystals in I4/mmm with 2 Ni, 2 Si and 1 X in the primitive cell: Hall coefficients"], "doubts": ["Some of these results are doubtful; see the notes after them."], "with_the_phonons'_scattering": {"method": "The linearised Boltzmann equation was solved at 295 K, at each functional's own 0 K lattice and without spin–orbit coupling, with harmonic phonons and their couplings from density-functional perturbation theory. It leaves out thermal expansion, anharmonicity, defects and all other scattering. The mean free path is ρλ over the resistivity, averaged over three axes.", "by_method": {"r²SCAN": {"Hall_coefficient_1e-10_m3_C": {"field along a": 0.986, "field along c": 0.426, "mean": 0.8}, "resistivity_uohm_cm": {"along a": 15.8, "along c": 8.57, "mean": 12.3}, "mean_free_path_nm": 7.73, "Hall_mobility_cm2_V_s": 6.5, "cell_lengths_A": [3.749, 3.749, 9.648]}}, "the_resistivity's_lab_check": "This method missed its lab check. At room temperature the main method differed from the measured phonon-limited resistivities of 10 compounds by a factor of 1.6 on average (7 too low). Studies of one compound can differ by 70%. It differed from 16 less certain values, most of which include defects' resistance, by a factor of 1.9 on average (15 too low)."}, "Hall_coefficient_at_295_K_for_assumed_scattering_1e-10_m3_C": {"r²SCAN": {"equal_mean_free_paths": {"field along a": 0.996, "field along c": 0.179, "mean": 0.724}, "equal_relaxation_times": {"field along a": 1.46, "field along c": 0.29, "mean": 1.07}}, "PBEsol": {"equal_mean_free_paths": {"field along a": 0.989, "field along c": 0.166, "mean": 0.715}, "equal_relaxation_times": {"field along a": 1.53, "field along c": 0.23, "mean": 1.1}}, "LAK": {"equal_mean_free_paths": {"field along a": 1.02, "field along c": 0.124, "mean": 0.723}, "equal_relaxation_times": {"field along a": 1.46, "field along c": 0.22, "mean": 1.04}}, "HSE06": {"equal_mean_free_paths": {"field along a": 1.07, "field along c": 0.006, "mean": 0.713}, "equal_relaxation_times": {"field along a": 1.51, "field along c": 0.408, "mean": 1.14}}, "r²SCAN with spin–orbit coupling": {"equal_mean_free_paths": {"field along a": 0.984, "field along c": 0.196, "mean": 0.721}, "equal_relaxation_times": {"field along a": 1.46, "field along c": 0.312, "mean": 1.08}}}, "its_mean_for_equal_paths": {"sign": "All 5 methods with a value have it positive, though they share that assumption.", "range_across_methods_1e-10_m3_C": 0.011, "as_percent_of_their_mean_size": 1.5}, "from_that_mean": {"r²SCAN": {"sign": "as of holes", "Hall_density_1e22_per_cm3": 8.63, "Hall_density_per_atom": 1.17, "Hall_mobility_for_each_nm_of_path_cm2_V_s": 0.747}, "PBEsol": {"sign": "as of holes", "Hall_density_1e22_per_cm3": 8.73, "Hall_density_per_atom": 1.18, "Hall_mobility_for_each_nm_of_path_cm2_V_s": 0.742}, "LAK": {"sign": "as of holes", "Hall_density_1e22_per_cm3": 8.64, "Hall_density_per_atom": 1.17, "Hall_mobility_for_each_nm_of_path_cm2_V_s": 0.741}, "HSE06": {"sign": "as of holes", "Hall_density_1e22_per_cm3": 8.76, "Hall_density_per_atom": 1.19, "Hall_mobility_for_each_nm_of_path_cm2_V_s": 0.728}, "r²SCAN with spin–orbit coupling": {"sign": "as of holes", "Hall_density_1e22_per_cm3": 8.66, "Hall_density_per_atom": 1.17, "Hall_mobility_for_each_nm_of_path_cm2_V_s": 0.743}}, "by_band_in_r²SCAN_for_equal_paths": {"about": "The bands near the Fermi level, upwards in energy, but for those with next to no part. Two that a screw axis sticks together on a face of the zone count as one.", "bands": [{"percent_of_the_conductivity": 10.3, "part_of_the_mean_Hall_coefficient_1e-10_m3_C": 0.773}, {"percent_of_the_conductivity": 49.7, "part_of_the_mean_Hall_coefficient_1e-10_m3_C": 0.734}, {"percent_of_the_conductivity": 40.0, "part_of_the_mean_Hall_coefficient_1e-10_m3_C": -0.784}]}, "magnetoresistance": {"about": "The rise of the resistivity in a field, in % and to no finer than 0.001, for equal paths. It depends only on the field times the path. A mean is over fields and currents along x, y and z. These values have no lab check.", "transverse_mean": {"r²SCAN": {"100 T nm": 0.72, "1000 T nm": 24.0}, "PBEsol": {"100 T nm": 0.74, "1000 T nm": 25.0}, "LAK": {"100 T nm": 0.75, "1000 T nm": 25.0}, "HSE06": {"100 T nm": 0.67, "1000 T nm": 23.0}, "r²SCAN with spin–orbit coupling": {"100 T nm": 0.69, "1000 T nm": 24.0}}, "longitudinal_mean": {"r²SCAN": {"100 T nm": 0.36, "1000 T nm": 16.0}, "PBEsol": {"100 T nm": 0.36, "1000 T nm": 16.0}, "LAK": {"100 T nm": 0.37, "1000 T nm": 16.0}, "HSE06": {"100 T nm": 0.29, "1000 T nm": 15.0}, "r²SCAN with spin–orbit coupling": {"100 T nm": 0.32, "1000 T nm": 16.0}}, "in_r²SCAN_at_100_T_nm": {"field along x": {"current along x": 0.41, "current along y": 0.88, "current along z": 0.96}, "field along y": {"current along x": 0.88, "current along y": 0.41, "current along z": 0.96}, "field along z": {"current along x": 0.33, "current along y": 0.33, "current along z": 0.24}}}, "Fermi_surface": {"r²SCAN": {"rho_lambda_1e-16_ohm_m2": {"along a": 11.7, "along c": 7.21, "mean": 9.69}, "mean_speed_1e5_m_s": 5.62, "ballistic_conductance_1e15_S_m2": {"(001)": 0.908, "(100)": 0.699, "(110)": 0.671, "(101)": 0.747, "(111)": 0.682}}, "PBEsol": {"rho_lambda_1e-16_ohm_m2": {"along a": 11.5, "along c": 7.27, "mean": 9.64}, "mean_speed_1e5_m_s": 5.34, "ballistic_conductance_1e15_S_m2": {"(001)": 0.905, "(100)": 0.706, "(110)": 0.68, "(101)": 0.753, "(111)": 0.69}}, "LAK": {"rho_lambda_1e-16_ohm_m2": {"along a": 11.8, "along c": 7.23, "mean": 9.75}, "mean_speed_1e5_m_s": 5.53, "ballistic_conductance_1e15_S_m2": {"(001)": 0.905, "(100)": 0.694, "(110)": 0.663, "(101)": 0.741, "(111)": 0.675}}, "HSE06": {"rho_lambda_1e-16_ohm_m2": {"along a": 11.9, "along c": 7.23, "mean": 9.79}, "mean_speed_1e5_m_s": 7.44, "ballistic_conductance_1e15_S_m2": {"(001)": 0.907, "(100)": 0.691, "(110)": 0.665, "(101)": 0.734, "(111)": 0.676}}, "r²SCAN with spin–orbit coupling": {"rho_lambda_1e-16_ohm_m2": {"along a": 11.7, "along c": 7.25, "mean": 9.71}, "mean_speed_1e5_m_s": 5.6, "ballistic_conductance_1e15_S_m2": {"(001)": 0.903, "(100)": 0.698, "(110)": 0.67, "(101)": 0.745, "(111)": 0.681}}}, "at_0_K": {"Hall_coefficient_1e-10_m3_C": {"r²SCAN": {"equal_mean_free_paths": {"field along a": 1.0, "field along c": 0.156, "mean": 0.72}, "equal_relaxation_times": {"field along a": 1.45, "field along c": 0.275, "mean": 1.06}}}, "largest_change_of_a_component_with_finer_meshes_and_sheets_in_r²SCAN": {"equal_mean_free_paths": {"1e-10_m3_C": 0.001, "percent_of_the_largest_component": 0.1}, "equal_relaxation_times": {"1e-10_m3_C": 0.001, "percent_of_the_largest_component": 0.1}}}, "copper_calculated_likewise": {"Hall_coefficient_at_295_K_1e-10_m3_C": {"with_the_phonons'_scattering": {"r²SCAN": -0.399, "PBEsol": -0.389, "RPBE": -0.477}, "equal_mean_free_paths": {"r²SCAN": -0.357, "PBEsol": -0.358, "LAK": -0.35, "HSE06": -0.375}, "equal_relaxation_times": {"r²SCAN": -0.452, "PBEsol": -0.453, "LAK": -0.444, "HSE06": -0.472}}, "transverse_magnetoresistance_at_100_T_nm_percent": {"r²SCAN": 0.027, "PBEsol": 0.027, "LAK": 0.027, "HSE06": 0.028}}, "structure_in_r²SCAN": {"conventional_cell": {"lengths_A": [3.749, 3.749, 9.6481], "angles_deg": [90.0, 90.0, 90.0]}, "primitive_vectors_A": [[-1.8745, 1.8745, 4.8241], [1.8745, -1.8745, 4.8241], [1.8745, 1.8745, -4.8241]], "fractional_sites": [["Zr", 0.0, 0.0, 0.0], ["Si", 0.6206, 0.6206, 0.0], ["Si", 0.3794, 0.3794, 0.0], ["Ni", 0.75, 0.25, 0.5], ["Ni", 0.25, 0.75, 0.5]]}, "notes_on_the_results": {"doubts": ["In HSE06 the program warned of a possible lower state, with a gap or unpaired spins, though true metals can get that warning too. None was searched for."]}, "run_times": ["r²SCAN relaxation of the crystal, with a search for lower electronic states, in our DFT code (5 atoms): 252 s on 32 vCPUs (AMD EPYC).", "r²SCAN Fermi sheets at 295 K, with their orbits in a magnetic field, in our DFT code (5 atoms): 126 s on 16 vCPUs (AMD EPYC).", "r²SCAN Fermi sheets at 0 K, with their orbits in a magnetic field, in our DFT code, 2 runs (5 atoms): 31 to 82 s each on 16 vCPUs (AMD EPYC 9755, Intel Xeon).", "PBEsol Fermi sheets at 295 K, with their orbits in a magnetic field, in our DFT code (5 atoms): 112 s on 16 vCPUs (AMD EPYC 9755).", "LAK Fermi sheets at 295 K, with their orbits in a magnetic field, in our DFT code (5 atoms): 70 s on 16 vCPUs (AMD EPYC 9R45).", "HSE06 Fermi sheets at 295 K, with their orbits in a magnetic field, in our DFT code (5 atoms): 179 s on 16 vCPUs (Intel Xeon).", "r²SCAN with spin–orbit coupling Fermi sheets at 295 K, with their orbits in a magnetic field, in our DFT code (5 atoms): 181 s on 16 vCPUs (Intel Xeon).", "r²SCAN phonons and their Hall coefficient, in our DFT code (5 atoms): 3,523 s on 32 vCPUs (AMD EPYC 9755)."]}